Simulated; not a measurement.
{"formula": "Ta2RuPdSn2", "space_group": "I-42d", "property": "band gap", "method": {"name": "HSE06, without phonons or spin–orbit coupling, but for the values that name the coupling", "program": "dft", "known_error": "In our tests on 13 compounds of Ru, Rh or Os without moments, to which it gave under 2.3 eV, HSE06's gap was always wider than the measured one, by 0.35 eV on average."}, "notes": ["HSE06's band edges were sought on its k-mesh, at points where the ground state's bands lie at or near their edges, and where its own levels pointed to a narrower gap. So a place that symmetry doesn't fix is usually taken from those bands, and is only rough.", "The change that spin–orbit coupling makes to the gap is from HSE06 made self-consistent with it.", "Coordinates of k are in the reciprocal axes of the conventional cell."], "values": {"band_gap_eV": 1.14, "gap_type": "indirect", "valence_top_at": "zone-boundary point k = (0.5, 0.5, 0)", "conduction_bottom_at": "near k = (0, 0, 0.79)", "least_direct_gap_eV": 1.59, "least_direct_gap_at": "Γ", "band_gap_with_spin_orbit_eV": 1.07, "least_direct_gap_with_spin_orbit_eV": 1.39}, "structure": {"cell": {"a": 6.193, "c": 12.35}, "sites": [["Ta", "8d", 0.239, 0.25, 0.125], ["Ru", "4a", 0, 0, 0], ["Pd", "4b", 0, 0, 0.5], ["Sn", "8d", 0.7486, 0.25, 0.125]], "relaxed_in": "r²SCAN", "starting_structure": "a calculated one from the Open Quantum Materials Database"}, "ground_state": {"method": "r²SCAN", "program": "dft", "energy_above_hull_meV_per_atom": 50, "band_gap_eV": 0.92, "band_gap_with_spin_orbit_eV": 0.85, "magnetic_order": "none"}, "run_times": {"this_property": ["HSE06 single point with band energies, 2 runs (12 atoms): 17 s (16 k-points, bands at 2 k-points) and 49 s (75 k-points, bands at 6 k-points) on 16 vCPUs (AMD EPYC).", "HSE06+SOC single point with band energies (12 atoms, 16 k-points, bands at 2 k-points): 1.9 min on 16 vCPUs (AMD EPYC).", "Together these used 49 vCPU-minutes."]}}